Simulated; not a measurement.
{"formula": "Mn2V3O8", "space_group": "C2/m", "property": "altermagnetism and spin splitting", "method": {"name": "r²SCAN+U (U = 1.7 eV on Mn and 1 eV on V)", "program": "dft", "known_error": "Its classing of a given order agreed with a second analysis for all 137 antiferromagnets in our tests, so it is as sure as the calculated order and structure."}, "notes": ["These values belong to the calculated collinear order, which may well not be the real one, and another order would have others.", "In the calculated order, spins are opposed in all of the V2–V2 pairs at 2.71 Å and in none of the V1–V2 pairs at 2.92 Å. An element's sites are numbered as they come in the structure. The real crystal's pattern can be another.", "The remaining notes are on the crystal's structure and ground state.", "In our tests on oxides, the gap in r²SCAN with a U missed measured ones by 0.5 eV on average, and was about as often too wide as too narrow.", "r²SCAN+U can choose the wrong magnetic order, or give one to a crystal that really has none."], "structure": {"cell": {"a": 10.594, "b": 5.975, "c": 4.832, "beta": 111.08}, "sites": [["Mn", "4i", 0.2763, 0, 0.8408], ["V", "2a", 0, 0, 0], ["V", "4h", 0, 0.2732, 0.5], ["O", "4i", 0.1025, 0, 0.3977], ["O", "4i", 0.3945, 0, 0.5764], ["O", "8j", 0.1128, 0.2244, 0.8907]], "relaxed_in": "r²SCAN+U (U = 1.7 eV on Mn and 1 eV on V)", "starting_structure": "a calculated one from the Alexandria database"}, "values": {"is_altermagnet": false, "largest_spin_moment_within_a_sphere_μB": 4.15}, "ground_state": {"method": "r²SCAN+U", "program": "dft", "energy_above_hull_meV_per_atom": 27, "magnetic_order": "antiferromagnetic"}, "notes_on_the_results": {"notes": ["It isn't an altermagnet, since a translation takes one spin's atoms to the other's, which makes the two spins' bands the same at every k-point. None of the orders that were searched is one."]}}